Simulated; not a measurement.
{"formula": "CsRbRuO4", "space_group": "P2_1/m", "property": "altermagnetism and spin splitting", "method": {"name": "r²SCAN", "program": "dft", "known_error": "Its classing of a given order agreed with a second analysis for all 137 antiferromagnets in our tests, so it is as sure as the calculated order and structure."}, "notes": ["These values belong to the calculated collinear order, which may well not be the real one, and another order would have others.", "In the calculated order, spins are opposed in half of the Ru–Ru pairs at 5.19 Å and in half at 5.56 Å. The real crystal's pattern can be another.", "The remaining notes are on the crystal's structure and ground state.", "r²SCAN can choose the wrong magnetic order, or give one to a crystal that really has none."], "caution": "The crystal's structure or ground state is in some doubt; see the notes after the results.", "values": {"is_altermagnet": false, "largest_spin_moment_within_a_sphere_μB": 0.79}, "structure": {"cell": {"a": 5.786, "b": 6.291, "c": 8.424, "beta": 106.17}, "sites": [["Cs", "2e", 0.1581, 0.25, 0.1243], ["Rb", "2e", 0.792, 0.25, 0.4852], ["Ru", "2e", 0.4006, 0.25, 0.7448], ["O", "2e", 0.3086, 0.25, 0.5219], ["O", "2e", 0.7188, 0.25, 0.8047], ["O", "4f", 0.276, 0.0172, 0.8038]], "relaxed_in": "r²SCAN", "starting_structure": "a calculated one from the Alexandria database"}, "ground_state": {"method": "r²SCAN", "program": "dft", "energy_above_hull_meV_per_atom": 19, "magnetic_order": "antiferromagnetic"}, "notes_on_the_results": {"notes": ["It isn't an altermagnet, since a translation takes one spin's atoms to the other's, which makes the two spins' bands the same at every k-point. None of the orders that were searched is one.", "The remaining notes are on the crystal's structure and ground state.", "Without a U, the gap in r²SCAN of a compound with moments on an open d shell can be several times too narrow.", "The ground state leaves out spin–orbit coupling, which is strong on Ru, and can change or remove the moments, and with them the order and any gap."]}}